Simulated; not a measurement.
{"formula": "Ni2ScSbO6", "space_group": "R3", "property": "refractive index and optical absorption", "method": {"name": "r²SCAN+U by independent particles, moved to HSE06's gap, without excitons, local fields, phonons or spin–orbit coupling", "program": "dft", "known_error": "We have no test on magnets, and in our tests on 54 other crystals with direct gaps over 1.2 eV, it missed the refractive index measured below the gap by 3% on average."}, "notes": ["In a magnet one shift for all transitions is crude, and those within an ion's own shell, which colour many such crystals, are missing. If p, d or f levels of Sb form a band edge, spin–orbit coupling mixes them, which can brighten a weak or forbidden transition, though not one that parity forbids.", "The onsets share the error of HSE06's gap. In our tests on 44 magnetic insulators of 3d metals, HSE06 missed the measured gap, mostly an edge of absorption, by 0.7 eV on average, and was usually too wide.", "The remaining notes are on the crystal's structure and ground state.", "In our tests on oxides of divalent Mn or Ni, the gap in r²SCAN with a U was mostly too narrow, by up to 1.8 eV.", "r²SCAN+U can choose the wrong magnetic order, or give one to a crystal that really has none."], "values": {"refractive_index_at_long_wavelengths": 2.02, "electronic_permittivity": 4.07, "refractive_index_at_589_nm": 2.06, "refractive_index_at_589_nm_by_polarisation": {"across c": 2.07, "along c": 2.05}, "birefringence_at_long_wavelengths": 0.021, "birefringence_at_589_nm": 0.022, "abbe_number": 34, "onset_of_direct_absorption_at_1_per_μm_eV": 4.84, "onset_above_band_gap_eV": 0.38, "onset_of_direct_absorption_at_10_per_μm_eV": 5.16, "direct_absorption_at_589_nm_per_μm": 0, "efficiency_of_an_ideal_solar_cell_0.5_μm_thick_by_direct_absorption_percent": 0.0}, "structure": {"cell": {"a": 5.174, "c": 14.067}, "sites": [["Ni", "3a", 0, 0, 0], ["Ni", "3a", 0, 0, 0.4951], ["Sc", "3a", 0, 0, 0.2033], ["Sb", "3a", 0, 0, 0.6967], ["O", "9b", 0.0298, 0.3472, 0.7642], ["O", "9b", 0.0375, 0.6667, 0.269]], "relaxed_in": "r²SCAN+U (U = 2.4 eV on Ni)", "starting_structure": "a calculated one from the Materials Project"}, "ground_state": {"method": "r²SCAN+U", "program": "dft", "energy_above_hull_meV_per_atom": 0, "magnetic_order": "ferrimagnetic"}, "notes_on_the_results": {"notes": ["Every transition is moved up by 0.99 eV, which makes the least direct gap 4.50 eV, as in HSE06. The band gap in HSE06 is 4.46 eV, and without a phonon or the flip of a spin nothing is absorbed between the two.", "The transition across r²SCAN+U's least direct gap, at Γ, is weak: its Kane energy 2|p|²/m is 0.21 eV, as a mean over polarisations (0.31 across c and 0.00 along c). That is summed over the 2 transitions within about 0.03 eV of the lowest. The first transition at that point whose mean Kane energy is 1 eV or more lies 0.71 eV higher.", "Direct absorption that is under 1 per μm, but can still matter in a thick piece, begins at the least direct gap of 4.50 eV.", "The polarisations' onsets lie close together: their spread, from where one reaches 1 per μm to where all do, is 0.05 eV.", "Up to 12 eV, the mean ε₂, smoothed, has peaks of 4.4 at 7.1 eV and 4.2 at 10.3 eV.", "The remaining notes are on the crystal's structure and ground state.", "Its opposed Ni moments are equal, as in an antiferromagnet, and it counts as ferrimagnetic only because no symmetry relates their sites."]}, "run_times": {"this_property": ["HSE06 single point with band energies (10 atoms, 4×4×4 k-mesh, bands at 1 k-point, spin-polarised): 39 s on 16 vCPUs (AMD EPYC).", "r²SCAN+U single point with independent-particle optics, 2 runs (10 atoms, 7×7×7 k-mesh, spin-polarised): 72 s (1 k-point for the optics, 32 empty bands) and 17 min (42 empty bands) on 4 vCPUs (AMD EPYC).", "Together these used 83 vCPU-minutes."]}}